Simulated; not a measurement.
{"formula": "BaSr2O3", "space_group": "Immm", "property": "point defect", "of": {"defect": "Ba vacancy"}, "method": {"name": "r²SCAN supercell at one k-point, searched from several starting structures in PBEsol, corrected for its size, and set against HSE06's band edges", "program": "VASP 6.6.1, with our DFT code for the band edges and the permittivity, and pydefect 0.10.1 for the correction", "known_error": "This sort of defect wasn't checked systematically, but donors' levels deeper than 0.1 eV were 0.4 eV from measured ones on average, and anion vacancies' 0.6 eV, and localised holes were up to 0.8 eV too deep; formation energies were 0.5 eV off for Schottky and Frenkel pairs, nearly all in halides, and a like calculation of neutral oxygen vacancies was 0.8 eV off."}, "notes": ["Charges from +4 to −2 were calculated, in a supercell of 54 atoms whose images lie 11.2 Å apart. There, at one mean-value k-point, away from Γ, VASP relaxed 20 defect structures with PBEsol, and then, with r²SCAN, the best at each charge that the defect held. A relaxation stops, often at its first step in the second functional, once it is predicted to gain under 4 meV more in the first or 8 meV in the second, and that gain is counted. One that runs out of steps may have up to 50 meV left. The size correction (after Kumagai and Oba) uses a static permittivity of 24 to 33 by axis.", "At a charge of 0 or above, the vacancy's holes can bond the anions around it in many ways. So further starting structures brought those anions together, or moved one towards the empty site. The most promising new structures, if any, were also relaxed in r²SCAN, and count where it finds them clearly lower. A still lower one isn't ruled out.", "The remaining notes are on the crystal's structure and ground state.", "The gap in r²SCAN is typically 20 to 30% too narrow, by our tests."], "caution": "Some of these results are doubtful; see the notes after them.", "values": {"host_band_gap_eV": 3.92, "stable_charges": null, "transition_levels": [{"charges": "0/-1", "above_valence_band_eV": null, "below_conduction_band_eV": null}, {"charges": "-1/-2", "above_valence_band_eV": 0.95, "below_conduction_band_eV": 2.97, "kind": "hole localised at the defect"}], "formation_energy_with_fermi_level_at_valence_band_top_eV": {"+1": 3.06, "0": null, "-1": 3.27, "-2": 4.22}, "formation_energy_with_fermi_level_in_mid_gap_eV": 0.3, "growth_for_these_energies": {"favours_the_defect": "most", "chemical_potentials_from_elements_at_0_K_eV": {"Ba": -4.42}, "in_equilibrium_with": ["the phases into which the crystal would decompose, in its place", "O₂ gas at 1000 K and 1 bar", "solid BaO from the Materials Project"]}, "opposite_growth": {"chemical_potentials_from_elements_at_0_K_eV": {"Ba": -0.06}, "in_equilibrium_with": ["the phases into which the crystal would decompose, in its place", "solid BaO from the Materials Project", "solid Ba₂O from our own calculations"], "adds_to_formation_energy_eV": 4.36}, "unpaired_electrons": {"-1": 1, "-2": 0}, "capture_of_a_carrier": {"charge_before": -1, "captures": "electron", "zero_phonon_line_eV": 2.97, "relaxation_energy_eV": 0.76, "mean_phonon_energy_meV": 38, "huang_rhys_factor": 20.1, "classical_barrier_to_nonradiative_capture_eV": 1.62, "emission_peak_if_radiative_eV": 2.21, "emission_width_at_300_K_eV": 0.5}}, "structure": {"cell": {"a": 3.726, "b": 5.301, "c": 11.267}, "sites": [["Ba", "2a", 0, 0, 0], ["Sr", "4i", 0, 0, 0.3316], ["O", "2d", 0.5, 0, 0.5], ["O", "4j", 0.5, 0, 0.1783]], "relaxed_in": "r²SCAN", "starting_structure": "a calculated one from the Alexandria database"}, "ground_state": {"method": "r²SCAN", "program": "our DFT code", "energy_above_hull_meV_per_atom": 25, "magnetic_order": "none"}, "notes_on_the_results": {"notes": ["Aligned by the mean electrostatic potential, HSE06's valence-band top lies 0.75 eV below r²SCAN's, and its conduction-band bottom 0.34 eV above r²SCAN's, whose gap is 2.84 eV with the supercell's settings. Unless it is said below, a deep level stays put while those edges move, so its depth changes by that edge's shift.", "The level (0/−1) isn't given: a further hole may well be held like the one before it, but this method can't show how deeply. At the level (−1/−2) the hole is localised on a single O (one with 1 Ba and 4 Sr neighbours). Its energy is taken from the orbital that it empties, in the distorted cell with that orbital filled, since r²SCAN would spread it out, and moves with the valence-band top from r²SCAN to HSE06.", "At a charge of −2, its 6 nearest O (at first 2.65 to 2.74 Å away) move about 0.15 Å outwards. At a charge of +1, with one unpaired electron and 84% of the atoms' spin on three O, one O atom nearby moves 2.6 Å, into the empty site, and then has 1 O at 1.41 Å. At a charge of −1 the defect has the localised hole. 64% of its orbital is on one O, with 18% on another O and 8% on one Ba, up to 5.0 Å away. The first O's bond to Ba, of 2.55 Å, shortens by 0.06 Å, and its 4 bonds to Sr, of 2.60 Å, lengthen by 0.10 Å.", "These energies put the crystal 25 meV per atom above its competing phases of other formulas, which is within the functional's error, so it is taken as level with them, which narrows the chemical potentials' range or fixes them.", "At a charge of −1 the defect can capture an electron from the conduction-band bottom, which frees 2.97 eV. The atoms then move, by 2.4 amu^½ Å in mass-weighted distance, and give 0.76 eV to phonons, so the emission peaks at 2.21 eV. Of that relaxation, 0.42 eV is the correction for the cell's size, mostly for the ions' polarisation beyond it. The motion and its forces are only those within the cell. By the forces that set off that motion, the phonons' mean energy is 38 meV, and so the Huang–Rhys factor is 20. That makes the band 0.40 eV wide at half its height in the cold, and 0.50 eV at 300 K. The two states' parabolas cross 1.6 eV up, which is the classical barrier to capture without light. Any error in HSE06's gap passes into these energies. Stiff modes rule the phonons' mean energy, so the Huang–Rhys factor is a lower bound. In our tests in GaN, this method's emission peaks were 0.15 to 0.9 eV too low.", "These further numbers aren't settled. By r²SCAN's own states, at +4, +2, +1, 0, −1 and −2, without the trapped one, the metastable (0/−1) lies 0.32 eV above the valence-band top, and (+1/−2) lies 0.39 eV above the valence-band top. A carrier in a wide orbital is counted from its band edge there, and moves with it from r²SCAN to HSE06. The energy of so spread a hole depends on the cell. At its one k-point, the perfect crystal's highest filled level lies 0.41 eV below the valence-band top.", "By this method a hole also traps itself in the perfect crystal, by 0.24 eV, so no more than the rest of its depth binds it to the defect. Whether a charge more positive than 0 is stable isn't known, since that turns on an energy that this method can't give.", "These numbers aren't settled, and are only for information. The charges that came out stable are +1, −1 and −2. With the Fermi level at the valence-band top, the formation energy came out at 3.25 eV or less at a charge of 0. A bound isn't a run's energy, but that of the next charge with a weakly bound carrier added. Counted from the valence-band top, the runs put the level (+1/−1) at 0.10 eV.", "O₂ is taken as no richer than at 1000 K and 1 bar, and all else is at 0 K. With the Fermi level less than 1.81 eV below the conduction-band bottom its energy is below zero, so it would form until it had pushed the Fermi level back.", "Only the nearest neighbours are listed, so longer bonds may be left out. HSE06 often makes so wide a gap too narrow, by a few tenths of an eV or, in the widest, by over 2 eV, so levels may lie further from one edge or both than is given, and one just inside the true gap may be missed. The edges' error also passes into the formation energies of charged states, and of those with a shallow or localised carrier.", "Another form of this crystal is 4 meV per atom lower, so this one may be unstable to a distortion that this supercell can't hold."]}, "run_times": {"this_property": ["Our DFT code, r²SCAN single point (6 atoms, 72 k-points): 7 s on 4 vCPUs (AMD EPYC).", "Our DFT code, HSE06 single point with band energies (6 atoms, 72 k-points, bands at 1 k-point): 9 s on 16 vCPUs (AMD EPYC).", "Our DFT code, r²SCAN single point with band energies (6 atoms, 243 k-points, bands at 4 k-points): 8 s on 4 vCPUs (AMD EPYC).", "Our DFT code, r²SCAN DFPT Γ-point phonons, permittivity and Born charges with their ground state (6 atoms, 135 k-points, further k-points of its own for the field's response): 19 s on 16 vCPUs (AMD EPYC).", "pydefect, finite-size charge corrections, 23 runs: 2 to 4 s each on 4 vCPUs (AMD EPYC), summing to 58 s.", "Its runs, timed or not, include those on the perfect crystal, and any on an element, but not those behind its hull of competing phases."]}}